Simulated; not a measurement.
{"material": "amorphous Si₆₄Al₃₆ oxide", "family": "silicate glasses and oxynitrides", "design": {"base": "Si", "second": "Al", "second_percent": 36, "third": null, "third_percent": 0, "fourth": null, "fourth_percent": 0, "nitrogen": 0}, "nominal_atomic_percent": {"Al": 12.77, "O": 64.54, "Si": 22.7}, "method": "One cell of this glass, which learned potentials quenched from the melt and DFT then relaxed. One cell's values scatter about the glass's. Springs kept the hot anions from pairing. So fast a quench leaves more disorder than a real glass has, and the composition may really crystallise or unmix. VASP then calculated the cells in r²SCAN+rVV10 at one k-point, without spin. A cell counts as relaxed if no force is over 0.15 eV/Å. A learned potential proposes how the ions follow a strain or a field, and directions in which it slides are pinned. That can leave one cell's modulus a fifth too high. The moduli are Voigt's averages, an upper bound. Neighbours are counted within 1.32 times the cation's usual distance to its three nearest anions, and their means are over the cations. The mean bond length averages each kind of bond's median. The formation energy is from the elements' crystals and molecules, whose runs had their own cutoff and k-meshes, with no correction. The electrons' responses are plain r²SCAN's. The spectrum is of independent electrons on a finer mesh, with the empty bands raised by HSE06's shift. Tauc's line is fitted where α is 30,000 to 200,000 per cm, and no gap is given where it ends well below the cells' lowest transitions. The index is at 633 nm, from ε∞ in a finite field, with that spectrum's dispersion.", "check_against_measurements": {"summary": "Against measurements on dense films and bulk glasses of oxides and oxynitrides, this method's mean error, and its root-mean-square error in a change, were: density 1% low and 5% (45 cases); Young's modulus 18% low and 21% (29 cases); index 1% high and 3% (34 cases); dielectric constant κ 3% low and 37% (76 cases); Tauc gap 13% low and 23% (31 cases, and 1 with no value). Over amorphous materials of all sorts, they were 1% high and 2% for 50 bond lengths, and 1% high and 13% for 53 coordination numbers. No formation energy or thermal conductivity was compared.", "properties": {"density": {"bar": "met", "least_change_taken_as_resolved": "12%"}, "Young's modulus": {"bar": "missed, with an error in a change of 21% (23% among films), against a bar of 11% and 64% for predicting no change", "least_change_taken_as_resolved": "26%"}, "refractive index": {"bar": "missed, with an error in a change of 4.1% among films, against a bar of 3.5% and 19% for predicting no change", "least_change_taken_as_resolved": "7%"}, "dielectric constant κ": {"bar": "missed, with an error in a change of 37% (45% among films), against a bar of 15% and 90% for predicting no change", "least_change_taken_as_resolved": "57%"}, "Tauc gap": {"bar": "missed, with an error in a change of 23%, against a bar of 9% and 39% for predicting no change", "least_change_taken_as_resolved": "26%"}, "mean bond length": {"bar": "missed, with an error in a change of 2.7% among films, against a bar of 2% and 22% for predicting no change", "least_change_taken_as_resolved": "4%"}, "mean coordination number": {"bar": "missed, with an error in a change of 13% (15% among films), against a bar of 10% and 69% for predicting no change", "least_change_taken_as_resolved": "17%"}}}, "atoms_in_the_cell": {"Al": 14, "O": 67, "Si": 23}, "density_g_per_cm3": 2.372, "youngs_modulus_gpa": 79.777, "mean_coordination": 4.108, "mean_bond_length_angstrom": 1.667, "formation_energy_ev_per_atom": -3.013, "static_dielectric_constant": 5.009, "refractive_index": 1.506, "tauc_gap_ev": 6.58, "bulk_modulus_gpa": 51.712, "shear_modulus_gpa": 32.094, "electronic_dielectric_constant": 2.242, "hse06_gap_between_levels_at_gamma_ev": 6.122, "failures": [], "structure_from_the_learned_potential": {"cubic_cell_side_angstrom": 11.382, "positions_angstrom": {"Al": [[0.721, 4.808, 4.762], [0.332, 7.459, 5.324], [11.32, 9.863, 11.072], [7.042, 3.539, 6.917], [8.936, 7.986, 11.069], [8.902, 8.996, 4.761], [5.743, 7.921, 9.417], [9.873, 10.172, 7.442], [2.139, 6.709, 7.325], [0.874, 1.845, 6.079], [9.748, 1.849, 2.173], [0.184, 4.735, 7.402], [7.173, 3.234, 10.207], [5.815, 9.274, 6.164]], "O": [[6.089, 3.607, 3.249], [1.871, 4.021, 3.769], [3.958, 3.576, 5.311], [1.999, 8.885, 10.82], [2.185, 1.672, 4.987], [7.938, 5.4, 3.614], [6.359, 10.856, 6.122], [1.758, 6.179, 11.01], [2.191, 10.705, 6.174], [0.899, 0.945, 7.789], [8.636, 9.681, 3.237], [1.579, 7.861, 1.684], [10.737, 10.255, 1.283], [1.356, 3.639, 10.647], [0.782, 3.565, 6.311], [8.117, 1.051, 4.917], [4.215, 9.019, 5.656], [2.565, 10.403, 8.732], [9.111, 3.046, 3.201], [1.207, 6.708, 3.963], [9.01, 6.652, 0.829], [10.133, 7.918, 5.147], [6.401, 1.99, 6.698], [10.41, 4.876, 4.507], [8.497, 0.54, 1.444], [8.182, 3.902, 5.68], [2.733, 7.706, 8.607], [5.836, 8.558, 1.64], [5.543, 3.536, 9.83], [9.718, 0.297, 8.304], [10.854, 2.301, 0.914], [4.525, 9.046, 9.887], [6.248, 8.387, 7.734], [7.413, 1.607, 10.695], [5.598, 5.581, 4.919], [5.669, 1.159, 4.228], [7.395, 8.393, 5.603], [10.367, 8.625, 10.401], [8.4, 9.386, 0.86], [3.434, 4.766, 9.378], [0.661, 6.017, 6.285], [7.882, 4.228, 0.054], [10.057, 0.38, 3.229], [5.743, 6.028, 2.273], [0.174, 9.787, 7.633], [7.756, 3.96, 8.559], [5.414, 4.491, 7.336], [10.773, 2.381, 9.622], [10.021, 4.83, 7.959], [6.314, 10.791, 0.322], [3.79, 2.381, 2.951], [6.021, 1.608, 1.626], [2.1, 9.19, 3.954], [10.438, 4.612, 11.108], [0.258, 11.296, 10.152], [7.051, 8.331, 10.6], [9.532, 10.445, 5.667], [10.711, 1.37, 5.555], [3.429, 5.928, 6.491], [1.754, 8.154, 6.201], [3.908, 7.205, 0.568], [1.255, 5.459, 8.568], [5.607, 6.22, 9.34], [3.759, 7.427, 3.113], [7.916, 6.337, 7.359], [8.721, 6.162, 9.84], [8.87, 8.807, 7.81]], "Si": [[9.612, 0.51, 4.834], [9.309, 10.457, 1.998], [2.169, 7.75, 3.178], [7.026, 0.836, 0.638], [6.354, 5.163, 3.512], [2.667, 9.321, 5.481], [2.323, 7.495, 0.312], [1.964, 4.972, 9.963], [2.909, 2.883, 4.232], [1.45, 10.73, 7.617], [4.998, 4.779, 9.03], [2.992, 9.026, 9.448], [8.644, 5.36, 8.43], [4.519, 4.928, 5.951], [5.395, 2.177, 3.007], [7.747, 7.915, 7.161], [10.996, 0.887, 9.055], [4.842, 7.295, 1.908], [9.007, 5.34, 11.313], [8.946, 4.26, 4.276], [6.617, 0.929, 5.527], [6.784, 9.286, 0.557], [11.196, 3.183, 11.005]]}}, "structure_relaxed_by_dft": {"cubic_cell_side_angstrom": 11.364, "positions_angstrom": {"Al": [[0.735, 4.827, 4.75], [0.324, 7.454, 5.335], [11.355, 9.816, 11.047], [7.035, 3.53, 6.913], [8.932, 7.977, 11.026], [8.88, 8.977, 4.746], [5.732, 7.915, 9.4], [9.844, 10.149, 7.436], [2.13, 6.699, 7.325], [0.879, 1.843, 6.064], [9.727, 1.836, 2.177], [0.186, 4.723, 7.389], [7.167, 3.233, 10.197], [5.799, 9.25, 6.149]], "O": [[6.097, 3.603, 3.267], [1.89, 4.042, 3.759], [3.965, 3.565, 5.306], [1.964, 8.877, 10.804], [2.18, 1.673, 4.958], [7.935, 5.41, 3.611], [6.348, 10.828, 6.112], [1.735, 6.163, 10.995], [2.173, 10.7, 6.16], [0.883, 0.952, 7.78], [8.623, 9.663, 3.221], [1.554, 7.84, 1.686], [10.747, 10.214, 1.276], [1.358, 3.62, 10.631], [0.796, 3.563, 6.295], [8.102, 1.046, 4.906], [4.2, 9.007, 5.636], [2.559, 10.392, 8.714], [9.08, 3.04, 3.191], [1.201, 6.692, 3.975], [9.001, 6.663, 0.831], [10.103, 7.898, 5.155], [6.383, 1.986, 6.689], [10.404, 4.855, 4.498], [8.5, 0.537, 1.438], [8.162, 3.9, 5.671], [2.73, 7.693, 8.606], [5.831, 8.538, 1.632], [5.535, 3.522, 9.821], [9.682, 0.287, 8.306], [10.838, 2.298, 0.929], [4.517, 9.041, 9.886], [6.222, 8.361, 7.711], [7.428, 1.603, 10.662], [5.589, 5.592, 4.913], [5.659, 1.149, 4.212], [7.371, 8.373, 5.579], [10.368, 8.609, 10.364], [8.398, 9.375, 0.845], [3.433, 4.759, 9.367], [0.656, 6.013, 6.284], [7.864, 4.231, 0.062], [10.049, 0.375, 3.227], [5.723, 6.007, 2.262], [0.164, 9.773, 7.619], [7.739, 3.957, 8.553], [5.412, 4.487, 7.328], [10.742, 2.373, 9.618], [10.009, 4.813, 7.954], [6.31, 10.778, 0.329], [3.799, 2.394, 2.929], [6.044, 1.628, 1.616], [2.069, 9.179, 3.948], [10.421, 4.607, 11.091], [0.266, 11.266, 10.132], [7.05, 8.321, 10.569], [9.509, 10.42, 5.66], [10.695, 1.366, 5.554], [3.416, 5.918, 6.484], [1.747, 8.147, 6.204], [3.886, 7.199, 0.56], [1.258, 5.443, 8.553], [5.607, 6.211, 9.336], [3.744, 7.423, 3.104], [7.901, 6.316, 7.337], [8.709, 6.164, 9.827], [8.839, 8.788, 7.798]], "Si": [[9.598, 0.504, 4.831], [9.313, 10.426, 1.979], [2.153, 7.737, 3.177], [7.034, 0.838, 0.627], [6.348, 5.165, 3.51], [2.651, 9.315, 5.472], [2.298, 7.48, 0.313], [1.961, 4.958, 9.949], [2.916, 2.888, 4.216], [1.439, 10.721, 7.607], [4.996, 4.771, 9.018], [2.983, 9.02, 9.44], [8.633, 5.352, 8.419], [4.515, 4.926, 5.944], [5.403, 2.179, 2.997], [7.724, 7.892, 7.137], [10.967, 0.878, 9.05], [4.826, 7.28, 1.897], [8.995, 5.343, 11.306], [8.933, 4.256, 4.269], [6.602, 0.922, 5.518], [6.781, 9.269, 0.551], [11.177, 3.176, 10.997]]}}, "run_times": ["melt and quench on the learned potential PET-MAD-S 1.6 (with VASP's single points, to correct its pressure), 4 runs (96 to 104 atoms): 6,552 to 7,646 s each on 4 vCPUs (AMD EPYC).", "r²SCAN+rVV10 relaxation in VASP, 6 runs (96 to 104 atoms): 175 to 389 s each on 16 vCPUs (AMD EPYC, Intel Xeon).", "r²SCAN response to a field in VASP, 4 runs (96 to 104 atoms): 804 to 1,397 s each on 16 vCPUs (AMD EPYC, Intel Xeon).", "r²SCAN response to a field in VASP (again, by damped steps, as the Born charges had missed their sum rule), 3 runs (96 to 104 atoms): 1,145 to 2,626 s each on 16 vCPUs (AMD EPYC).", "r²SCAN+rVV10 force constants in VASP, 4 runs (96 to 104 atoms): 423 to 732 s each on 16 vCPUs (AMD EPYC, Intel Xeon).", "r²SCAN+rVV10 elastic constants in VASP, 6 runs (96 to 104 atoms): 600 to 1,135 s each on 16 vCPUs (AMD EPYC, Intel Xeon).", "HSE06 levels in VASP, 4 runs (96 to 104 atoms): 95 to 136 s each on 16 vCPUs (AMD EPYC).", "r²SCAN optical spectrum in VASP, 4 runs (96 to 104 atoms): 308 to 836 s each on 16 vCPUs (AMD EPYC).", "melt and quench on the learned potential PET-MAD-S 1.6, 2 runs (99 atoms): 3,842 to 4,016 s each on 4 vCPUs (AMD EPYC, Intel Xeon)."]}